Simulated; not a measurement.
{"formula": "CaMn(PO4)2", "space_group": "C2/m", "property": "dielectric response", "method": {"name": "r²SCAN+U (U = 1.7 eV on Mn) finite displacements for the vibrations and the Born charges, by forces and Berry phases, and HSE06 perturbation theory for the electronic permittivity, at 0 K, in its magnetic order and averaged over that order's domains", "program": "dft", "known_error": "In our tests of this method on magnetic insulators in which HSE06 gave a value, most of them with a U, the electronic permittivity was typically 5% from the measured one (12 crystals, whose mean errors reached 10%), and the static one typically 7% (15, many measured at room temperature, whose mean errors reached 21%)."}, "notes": ["Perturbation theory here doesn't take r²SCAN with spin, so the electronic permittivity is HSE06's, on the same structure.", "The indices and the reflectance, at normal incidence, hold well below the gap and above the vibrations, and the polarisability is by Clausius and Mossotti's relation. A single permittivity is a mean over directions, and the single index and the reflectance follow from the mean electronic permittivity. The principal indices are listed lowest first, and the birefringence is their spread.", "Tensors have x along a and y in the plane of a and b, and a Born tensor is that of the atom at its site's listed position, with a row for each direction of the field. An element's sites are numbered in the structure's order.", "The listed frequencies are harmonic, at Γ and transverse, with each degenerate set given once. Stability away from Γ wasn't calculated.", "The remaining notes are on the crystal's structure and ground state.", "In our tests on oxides, the gap in r²SCAN with a U missed measured ones by 0.5 eV on average, and was about as often too wide as too narrow.", "r²SCAN+U can choose the wrong magnetic order, or give one to a crystal that really has none."], "caution": "Some of these results are doubtful; see the notes after them.", "values": {"static_permittivity": null, "electronic_permittivity": 3.61, "ionic_permittivity": null, "refractive_index": 1.9, "principal_refractive_indices": [1.823, 1.92, 1.952], "birefringence": 0.13, "reflectance_below_the_gap": 0.096, "electronic_polarisability_Å3_per_formula_unit": 15.4, "static_permittivity_tensor": null, "electronic_permittivity_tensor": [[3.65, 0, -0.11], [0, 3.81, 0], [-0.11, 0, 3.36]], "born_charges_e": [{"site": "Ca", "mean": 2.65, "tensor": [[2.47, 0, 0], [0, 2.07, 0], [-0.41, 0, 3.42]]}, {"site": "Mn", "mean": 4.17, "tensor": [[4.89, 0, -0.52], [0, 4.56, 0], [0.51, 0, 3.07]]}, {"site": "P", "mean": 4.28, "tensor": [[4.42, 0, 1.46], [0, 5.23, 0], [-0.67, 0, 3.19]]}, {"site": "O1", "mean": -1.87, "tensor": [[-3.36, 0, -1.62], [0, -0.97, 0], [-0.66, 0, -1.27]]}, {"site": "O2", "mean": -1.83, "tensor": [[-1.82, 0, 0.21], [0, -1.52, 0], [0.74, 0, -2.16]]}, {"site": "O3", "mean": -2.0, "tensor": [[-1.46, -0.97, 0.11], [-0.99, -3.03, 0.71], [0.27, 0.61, -1.5]]}], "infrared_active_frequencies_cm-1": [35, 156, 181, 215, 251, 266, 351, 360, 425, 463, 498, 525, 579, 668, 884, 931, 1012, 1126], "permittivity_that_each_adds": null, "other_optical_frequencies_cm-1": [149, 181, 240, 241, 316, 384, 440, 493, 531, 542, 651, 929, 960, 1036, 1198], "highest_polar_longitudinal_frequency_cm-1": 1205}, "structure": {"cell": {"a": 7.771, "b": 5.142, "c": 6.946, "beta": 92.45}, "sites": [["Ca", "2a", 0, 0, 0], ["Mn", "2c", 0, 0, 0.5], ["P", "4i", 0.3637, 0, 0.7163], ["O", "4i", 0.2356, 0, 0.5435], ["O", "4i", 0.2932, 0, 0.9141], ["O", "8j", 0.0201, 0.2528, 0.3003]], "relaxed_in": "r²SCAN+U (U = 1.7 eV on Mn)", "starting_structure": "a calculated one from the Open Quantum Materials Database"}, "ground_state": {"method": "r²SCAN+U", "program": "dft", "energy_above_hull_meV_per_atom": 0, "magnetic_order": "antiferromagnetic"}, "notes_on_the_results": {"notes": ["The static permittivity is too unsure to count as a result. It rests on a polar vibration so soft, at 35 cm⁻¹, that a small error in the forces would change it by more than a fifth. As calculated, the static permittivity would be 66.2 along b, and from 7.32 to 9.38 in the plane of a and c, with a mean of 27.6. The polar vibrations' mean frequency, weighted by what each adds and taken over inverse squares, is only roughly 40 cm⁻¹.", "The lowest optical vibration's kinetic energy is 58% Ca and 40% O, and the highest one's 58% O and 42% P.", "The structure's symmetry forbids piezoelectricity.", "For comparison, the crystal was relaxed again and calculated wholly in PBEsol, with a U of 3.9 eV on Mn. Its volume there is 0.2% larger. Its gap on the k-mesh is then 1.38 eV. That gives a mean electronic permittivity of 4.40 and no firm static one, with the lowest vibration at 31 cm⁻¹. That relaxation, and any run in PBEsol with phonons or Berry phases, count in this record's times, but not in its values."]}, "run_times": {"this_property": ["r²SCAN+U finite-difference Γ-point phonons with their ground state (24 atoms, 72 k-points, spin-polarised): 8.2 min on 16 vCPUs (AMD EPYC).", "r²SCAN+U single point with Berry-phase polarisation, 37 runs (24 atoms, 112 k-points, spin-polarised): 12 to 81 s each on 16 vCPUs, summing to 20 min.", "HSE06 single point (24 atoms, 16 k-points, spin-polarised): 34 s on 16 vCPUs (AMD EPYC).", "HSE06 DFPT permittivity and Born charges with their ground state (24 atoms, 16 k-points, further k-points of its own for the field's response, spin-polarised): 4.3 min on 32 vCPUs (AMD EPYC).", "PBEsol+U single point, 2 runs (24 atoms, spin-polarised): 8 s (45 k-points) and 22 s (160 k-points) on 16 vCPUs (AMD EPYC).", "PBEsol+U relaxation (24 atoms, 45 k-points, spin-polarised, 6 steps): 16 s on 16 vCPUs (AMD EPYC).", "PBEsol+U single point with band energies, 3 runs (24 atoms, 160 k-points, spin-polarised): from 21 s (bands at 30 k-points) to 31 s (bands at 169 k-points) on 16 vCPUs (AMD EPYC), summing to 77 s.", "PBEsol+U DFPT Γ-point phonons, permittivity and Born charges with their ground state (24 atoms, 96 k-points, further k-points of its own for the field's response, spin-polarised): 3.0 min on 16 vCPUs (AMD EPYC).", "PBEsol+U DFPT Γ-point phonons with their ground state (24 atoms, 396 k-points, spin-polarised): 8.8 min on 16 vCPUs (AMD EPYC).", "Together these used 14 vCPU-hours."]}}